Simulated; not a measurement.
{"formula": "KNO3", "space_group": "R3m", "property": "band gap under pressure", "method": {"name": "r²SCAN, from cells of slightly less and more volume with the shape and atoms relaxed, at 0 K", "program": "dft", "known_error": "In our tests of r²SCAN on nine mostly stiff crystals without moments, the gap's dE/d ln V was on average 1.0 eV from the measured one and its dE/dP 7 meV per GPa, though a soft crystal's error per GPa can be many times that."}, "notes": ["The remaining notes are on the crystal's structure and ground state.", "The gap in r²SCAN is typically 20 to 30% too narrow, by our tests."], "caution": "Some of these results are doubtful; see the notes after them.", "values": {"gap_slope_with_pressure_meV_per_GPa": 7.7, "gap_slope_with_log_volume_eV": -0.11, "least_direct_gap_slope_with_log_volume_eV": -0.11, "hydrostatic_bulk_modulus_GPa": 14.7}, "structure": {"cell": {"a": 5.446, "c": 8.827}, "sites": [["K", "3a", 0, 0, 0], ["N", "3a", 0, 0, 0.4362], ["O", "9b", 0.1329, 0.8671, 0.4348]], "relaxed_in": "r²SCAN", "starting_structure": "a measured one from the Crystallography Open Database"}, "ground_state": {"method": "r²SCAN", "program": "dft", "energy_above_hull_meV_per_atom": 0, "band_gap_eV": 3.62, "magnetic_order": "none"}, "notes_on_the_results": {"notes": ["With 2% less and more volume (steps of 0.02 in ln V), and the shape and atoms relaxed, the pressure changes by +0.31 and −0.28 GPa, which is a bulk modulus of 14.7 GPa. Each 1% of volume changes a by 0.06% and c by 0.88%.", "The r²SCAN gap changes by +2 meV when squeezed and by −3 meV when stretched, so dE/d ln V is −0.11 eV and dE/dP is 7.7 meV per GPa.", "The gap stays direct, so the least direct gap has nearly the same slope.", "A slope of under 1 eV in the volume is within the method's error, so even its sign is unsure."]}, "run_times": {"this_property": ["r²SCAN relaxation in a fixed cell, 5 runs (5 atoms, 9×9×9 k-mesh): from 12 s (1 step) to 20 s (5 steps) on 4 vCPUs (AMD EPYC), summing to 72 s.", "r²SCAN single point with band energies, 3 runs (5 atoms, 175 k-points, bands at 61 k-points): 7 to 8 s each on 4 vCPUs (AMD EPYC), summing to 23 s.", "Together these used 6.3 vCPU-minutes."]}}